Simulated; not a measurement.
{"formula": "Y8CuAl3", "space_group": "P6_3mc", "property": "surface energy and work function", "of": {"face": "(0 0 0 1)", "terminations": ["half a plane of Y, with 3 Y at 1.45 Å and 3 Al at 1.58 Å beneath it as cut", "half a plane of Y, with Y at 0.14 Å beneath it as cut"]}, "method": {"name": "r²SCAN on a slab", "program": "dft", "known_error": "In our r²SCAN tests, work functions were 0.2 eV too low on average and up to 0.7 (37 faces of 16 crystals), and five elements' mean surface energies within 21% of measurement; compounds' are untested."}, "notes": ["The surface stress is rough: in our test on one face of a metal, it went from 0.8 to 1.9 N/m with the mesh and the thickness.", "The cut leaves half of one plane on each side, and a face that ends in a whole plane can have very different values.", "The slab's two sides differ, so its energy and stress are their means, and any pair of numbers is in the order of the terminations.", "The slab is bare and stoichiometric. A learned potential (PET-OMat) chose its cut and starting positions, from which r²SCAN relaxed it, with its middle held. A reconstruction may have been missed, and no other thickness was tried."], "values": {"mean_surface_energy_J_per_m2": 1.24, "work_function_eV": [2.98, 2.67], "mean_tensile_surface_stress_averaged_over_directions_N_per_m": 1.1, "outer_atoms_move_out_from_slab_middle_A": [{"Y": -0.02}, {"Y": -0.01}]}, "structure": {"cell": {"a": 10.379, "c": 6.778}, "sites": [["Y", "2a", 0, 0, 0], ["Y", "2b", "1/3", "2/3", 0.1171], ["Y", "6c", 0.1717, 0.8283, 0.7655], ["Y", "6c", 0.473, 0.527, 0.4797], ["Cu", "2b", "1/3", "2/3", 0.7131], ["Al", "6c", 0.1647, 0.8353, 0.246]], "relaxed_in": "r²SCAN", "starting_structure": "a guess, made by putting other elements into another crystal's structure, and relaxing or resizing it with learned potentials", "slab": {"atoms": 96, "thickness_A": 13.6, "surface_cell": {"a": 10.38, "b": 17.98, "gamma": 90.0}}}, "ground_state": {"method": "r²SCAN", "program": "dft", "energy_above_hull_meV_per_atom": 3, "magnetic_order": "none"}, "notes_on_the_results": {"notes": ["The cut breaks 17.2 Y–Y (3.35 to 3.60 Å), 16.1 Y–Al (3.22 to 3.74 Å) and 2.7 Y–Cu (2.74 to 2.97 Å) bonds per nm², for the two new faces together.", "Another cut of this face gives 1.2 J/m², as the mean of its two sides."]}, "run_times": {"this_property": ["The learned potential PET-OMat, first guess at the structure, which DFT may not use (24 atoms): 6 s on 4 vCPUs (AMD EPYC).", "The learned potential PET-OMat, screening and relaxations of candidate slabs, 3 runs (at most 96 atoms): from 79 s (1 face) to 4.3 min (11 faces) on 16 vCPUs, summing to 8.0 min.", "r²SCAN relaxation in a fixed cell, 6 runs (cell with vacuum): from 52 s (48 atoms, 16 k-points, 6 steps) to 12 min (96 atoms, 12 k-points, 6 steps) on 16 vCPUs, summing to 30 min.", "r²SCAN single point, 11 runs: from 24 s (24 atoms, 360 k-points) to 5.1 min (96 atoms, 24 k-points, cell with vacuum) on 16 vCPUs, summing to 22 min.", "Together these used 16 vCPU-hours.", "These runs were for 6 cuts of its faces together."]}}